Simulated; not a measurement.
{"material": "Fd-3m C(100) on P6₃mc MoN(10-10)", "what": "A dielectric film's permittivity, and the inverse capacitance of its ideal interface, calculated in r²SCAN+rVV10", "check_against_measurements": "The interface capacitance from this method failed its check against measurements, so it is only an ideal, abrupt interface's and shouldn't be taken for a real device's. On six measured capacitors it did worse than guessing, being about 60 m²/F too low for two of amorphous Al₂O₃, for which sapphire stood in, and from 7 too low to 9 too high for the others. The permittivities were far better than guessing, but also missed the bars that were set beforehand: the static one through a few crystals with soft modes, and the electronic one narrowly.", "cell": {"method": "Both lattices are from r²SCAN+rVV10 in VASP, and the electrode is strained to fit the film. This is the pair's smallest fit, whose faces needn't be those that would grow. The learned potential PET-MAD, with D3's dispersion, relaxed 64 placings and chose the endings and how the two lie. r²SCAN+rVV10 in our DFT code then relaxed the stack to 0.01 eV/Å, within any symmetry that it nearly had, and with the electrode's last 3 Å held where that potential left it. The DFT runs have no spin. It wasn't searched for unstable modes, and nothing tests whether the two would react.", "film": {"bulk_lattice_lengths_A": [3.559, 3.559, 3.559], "atoms": 130, "thickness_between_outer_atoms_A": 21.5, "plane_at_the_interface_before_relaxing": "5 C"}, "electrode": {"bulk_lattice_lengths_A": [5.733, 5.733, 5.637], "atoms": 32, "thickness_between_outer_atoms_A": 8.8, "plane_at_the_interface_before_relaxing": "2 N", "strain_in_the_plane": "−0.2% and −1.9%"}, "shortest_distance_across": "1.37 Å, from the electrode's N to the film's C"}, "warnings": ["Hydrogen closes the film's outer face."], "definitions": "The permittivity is along the film's normal. For a film of thickness t, 1/C per area is t/(ε ε₀) plus this one interface's inverse capacitance, and a capacitor's other interface adds its own. t counts from where the film would begin if all its atoms had the density of its middle, and each Å by which that plane is moved into the film adds 11.29/ε m²/F. A negative value only means that the film acts thinner than t. The added oxide thickness is the same quantity in Å of SiO₂. The electrode's imperfect screening is included. A small part of that, the Fermi level's rise within its bands, was worked out from its levels outside the program. Here t counts from 0.69 Å above the electrode's highest atom. Our DFT code's own output counts t from the input's dielectric_boundary, midway between the two sides, and lacks that small part, so it prints another value.", "with_relaxed_ions": {"method": "r²SCAN+rVV10, on 5×5 k-points with 0.15 eV of Gaussian smearing. A charged sheet over the film draws in 3×10¹² electrons per cm², and the values come from a straight line through the potential's change in the film. The ions relax in its field, at 0 K, with the film free along its normal and in shear but clamped in its plane. Constant forces cancel those that the first relaxation left.", "program": "Our DFT code (PAW, 500 eV)", "known_error": "The permittivity was a median of 4% from measurements at room temperature, on 39 crystals, but four of the five measured above 30 came out 18 to 110% too high. The inverse capacitance failed its check, and in trials on about 40 stacks a thicker film, a tighter relaxation or an electrode's finer k-mesh moved it by up to 0.8 m²/F, but for one that then fell into another structure.", "errors_from_the_lines_bend_and_any_leak_alone": {"permittivity": 0.03, "inverse_capacitance_m2_per_F": 0.1}, "static_permittivity": 5.81, "inverse_interface_capacitance_m2_per_F": -1.2, "added_oxide_thickness_A": -0.4}, "with_frozen_ions": {"method": "r²SCAN+rVV10, on 5×5 k-points with 0.15 eV of Gaussian smearing. A charged sheet over the film draws in 3×10¹² electrons per cm², and the values come from a straight line through the potential's change in the film. The ions are frozen.", "program": "Our DFT code (PAW, 500 eV)", "known_error": "The permittivity was 5% too high on average, against 36 measured crystals. This inverse capacitance wasn't compared with measurements. A k-mesh twice as fine moved it by up to 0.3 m²/F on ten electrodes. VASP repeated it within 0.5 on five of the six stacks that had a value in both codes.", "errors_from_the_lines_bend_and_any_leak_alone": {"permittivity": 0.03, "inverse_capacitance_m2_per_F": 0.1}, "electronic_permittivity": 5.81, "inverse_interface_capacitance_m2_per_F": -0.7, "added_oxide_thickness_A": -0.3}, "bulk_crystal": {"method": "The dielectric response of the film's bulk crystal in r²SCAN+rVV10, along the film's normal, at 0 K and in a fixed cell", "program": "our DFT code", "known_error": "Against measurements, the electronic value was 5% too high on average (41 crystals). The static one was a median of 5% off (43), but up to 60% too high where a mode is soft, and over three times too high in rutile.", "pressure_at_this_lattice_GPa": -0.5, "static_permittivity": 5.79, "electronic_permittivity": 5.79}, "structure": {"about": "As relaxed above. The first 130 atoms are the film's.", "cell_in_the_plane_A": [[2.516, 5.033], [-5.033, 2.516]], "symbols": "C C C C C C C C C C C C C C C C C C C C C C C C H H C C C C C C C C C C C C C C C C C C C C C C C C H H C C C C C C C C C C C C C C C C C C C C C C C C H H C C C C C C C C C C C C C C C C C C C C C C C C H H C C C C C C C C C C C C C C C C C C C C C C C C H H N N Mo Mo Mo Mo N N N N Mo Mo Mo Mo N N N N Mo Mo Mo Mo N N N N Mo Mo Mo Mo N N", "positions_A": "-2.64 3.82 36.38; -2.48 2.56 35.54; -1.23 2.56 34.65; -1.24 3.82 33.76; -2.49 3.82 32.87; -2.49 2.56 31.98; -1.24 2.56 31.09; -1.24 3.82 30.20; -2.49 3.82 29.31; -2.49 2.56 28.42; -1.24 2.56 27.53; -1.24 3.82 26.64; -2.49 3.82 25.75; -2.50 2.56 24.86; -1.24 2.56 23.97; -1.24 3.82 23.09; -2.50 3.82 22.20; -2.50 2.56 21.30; -1.24 2.56 20.41; -1.24 3.83 19.52; -2.50 3.81 18.61; -2.50 2.56 17.70; -1.16 2.57 16.86; -1.14 3.83 16.05; -3.63 3.82 36.66; -2.25 3.82 37.42; -2.64 6.34 36.38; -2.48 5.08 35.54; -1.23 5.08 34.65; -1.24 6.34 33.76; -2.49 6.34 32.87; -2.49 5.08 31.98; -1.24 5.08 31.09; -1.24 6.34 30.20; -2.49 6.34 29.31; -2.49 5.08 28.42; -1.24 5.08 27.53; -1.24 6.34 26.64; -2.49 6.34 25.75; -2.49 5.08 24.86; -1.24 5.08 23.97; -1.24 6.34 23.09; -2.50 6.34 22.20; -2.50 5.08 21.31; -1.24 5.08 20.42; -1.24 6.33 19.52; -2.51 6.31 18.65; -2.52 5.06 17.72; -1.22 5.08 16.86; -1.30 6.32 16.01; 1.40 3.82 36.66; -2.25 6.34 37.42; -0.12 1.31 36.38; -5.00 2.56 35.54; -3.75 2.56 34.65; -3.75 3.82 33.76; 0.02 1.30 32.87; 0.02 0.05 31.98; -3.75 2.56 31.09; -3.75 3.82 30.20; 0.02 1.30 29.31; 0.02 0.05 28.42; -3.75 2.56 27.53; -3.75 3.82 26.64; 0.02 1.30 25.75; 0.02 0.05 24.86; -3.75 2.56 23.97; -3.75 3.82 23.09; 0.02 1.30 22.20; 0.02 0.05 21.31; -3.75 2.56 20.41; -3.75 3.81 19.53; 0.02 1.30 18.65; -2.51 7.55 17.79; -3.83 2.55 16.84; -4.22 3.80 16.02; -1.11 1.30 36.66; 0.26 1.30 37.42; -0.12 3.82 36.38; 0.03 2.56 35.54; -3.75 5.08 34.65; 1.28 3.82 33.76; 0.02 3.82 32.87; 0.02 2.56 31.98; -3.75 5.08 31.09; 1.28 3.82 30.20; 0.02 3.82 29.31; 0.02 2.56 28.42; 1.28 2.56 27.53; 1.28 3.82 26.64; 0.02 3.82 25.75; 0.02 2.56 24.86; 1.28 2.56 23.98; 1.28 3.82 23.09; 0.02 3.82 22.20; 0.02 2.56 21.31; 1.28 2.56 20.42; 1.28 3.82 19.54; 0.03 3.84 18.65; 0.03 2.59 17.80; 1.22 2.56 16.82; 1.22 3.82 15.95; -1.11 3.82 36.66; 0.26 3.82 37.42; -0.12 6.34 36.38; 0.03 5.08 35.54; 1.29 5.08 34.65; -1.24 1.31 33.76; -2.49 1.30 32.87; 0.02 5.08 31.98; 1.28 5.08 31.09; -1.24 1.30 30.20; 0.02 6.34 29.31; 0.02 5.08 28.42; 1.28 5.08 27.53; -1.24 1.30 26.64; 0.02 6.34 25.75; 0.02 5.08 24.86; 1.28 5.08 23.98; -1.24 1.30 23.09; 0.02 6.34 22.20; 0.02 5.08 21.31; 1.28 5.08 20.42; -1.24 1.31 19.53; -2.49 1.31 18.62; 0.04 5.11 17.74; 1.32 5.08 16.82; -0.78 1.32 16.03; -1.11 6.34 36.66; -2.25 1.31 37.42; 1.29 3.84 6.00; 0.09 1.29 6.02; -3.18 4.55 6.75; -1.97 6.98 6.77; 0.73 5.71 6.78; -0.54 3.15 6.78; -1.21 5.08 7.33; -2.50 2.59 7.30; 1.93 5.08 8.34; 0.72 2.55 8.33; -1.23 1.95 9.05; 0.02 4.43 9.05; -2.44 5.72 9.06; -3.71 3.19 9.09; -0.56 6.32 9.97; -1.83 3.84 9.96; -0.01 1.33 10.76; 1.34 3.81 10.75; -1.82 7.01 11.68; -3.13 4.38 11.58; -0.54 3.27 11.67; 0.68 5.69 11.65; -2.44 2.56 12.38; -1.26 5.10 12.43; 0.65 2.57 13.28; 2.00 5.09 13.33; 0.07 4.46 14.02; -1.27 1.83 13.96; -3.63 3.33 13.95; -2.50 5.74 14.12; -1.77 3.81 14.83; -0.61 6.36 14.82"}, "run_times": ["structure search with the learned potential PET-MAD and D3 (162 atoms): 555 s on 16 vCPUs (Intel Xeon).", "r²SCAN+rVV10 relaxation of the stack in our DFT code (162 atoms): 186 s on 32 vCPUs (AMD EPYC).", "r²SCAN+rVV10 gating of the stack with frozen ions in our DFT code (162 atoms): 484 s on 16 vCPUs (Intel Xeon).", "r²SCAN+rVV10 gating of the stack with relaxed ions in our DFT code (162 atoms): 1,137 s on 32 vCPUs (AMD EPYC).", "r²SCAN+rVV10 dielectric response of the bulk crystal in our DFT code (2 atoms): 11 s on 16 vCPUs (AMD EPYC)."]}